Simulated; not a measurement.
{"formula": "Cs2RbCd2Cl7", "space_group": "I4/mmm", "property": "effective masses", "method": {"name": "r²SCAN+rVV10 without spin–orbit coupling or phonons, as the bare bands' conductivity masses, averaged over each edge's carriers at 300 K", "program": "The DFT code and BoltzTraP2 26.3.1", "known_error": "In our tests against HSE06 with spin–orbit coupling, r²SCAN's mean masses were 8% off for the electrons of 12 semiconductors and 13% off for the holes of nine, which were mostly too light."}, "notes": ["A carrier's mass is the harmonic mean over directions.", "The distance to the next band is the least at one k-point, among the states within 0.1 eV of the edge.", "Values are capped at 50 mₑ. A heavier mass is only rough, and the interpolation's noise can make it far too light.", "Coordinates of k are in the reciprocal axes of the conventional cell.", "The remaining notes are on the crystal's structure and ground state.", "The gap of a halide in r²SCAN+rVV10 is typically 25 to 35% too narrow, by our tests."], "structure": {"cell": {"a": 5.208, "c": 27.023}, "sites": [["Cs", "4e", 0, 0, 0.1805], ["Rb", "2a", 0, 0, 0], ["Cd", "4e", 0, 0, 0.403], ["Cl", "2b", 0, 0, 0.5], ["Cl", "4e", 0, 0, 0.3077], ["Cl", "8g", 0, 0.5, 0.0914]], "relaxed_in": "r²SCAN+rVV10", "starting_structure": "a calculated one from the Alexandria database"}, "values": {"electron_mass_mₑ": 0.48, "electron_masses_by_direction_mₑ": {"in the ab plane": 0.35, "along c": 1.7}, "electron_density_of_states_mass_mₑ": 0.54, "effective_density_of_conduction_states_at_300_K_per_cm3": 1e+19, "conduction_bottom_at": "Γ", "distance_to_the_next_conduction_band_eV": 1.16, "hole_mass_mₑ": 2.0, "hole_masses_by_direction_mₑ": {"in the ab plane": 1.3, "along c": "over 50"}, "hole_density_of_states_mass_mₑ": 11, "effective_density_of_valence_states_at_300_K_per_cm3": 9e+20, "valence_top_at": "zone-boundary point k = (0.5, 0, 0.5)", "distance_to_the_next_valence_band_eV": 0.0}, "ground_state": {"method": "r²SCAN+rVV10", "program": "dft", "energy_above_hull_meV_per_atom": 10, "magnetic_order": "none"}, "notes_on_the_results": {"notes": ["Holes, whose edge lies at the zone-boundary point k = (0.5, 0, 0.5): 1.32 mₑ in the ab plane and 67 along c, with a harmonic mean of 1.96. Their density-of-states mass, with all bands and valleys, is 10.9 mₑ. At the edge's own wavevector, the next band lies 0.21 eV lower. Among the states within 0.1 eV of the edge, that vertical distance falls to zero."]}, "run_times": {"this_property": ["r²SCAN+rVV10 single point with band energies, 2 runs (12 atoms, 25 k-points): 10 s (bands at 1 k-point) and 16 s (bands at 22 k-points) on 4 vCPUs (Intel Xeon).", "r²SCAN+rVV10 single point with band energies, 5 runs (12 atoms, 25 k-points): from 12 s to 62 s (both of those: bands at 320 k-points) on 16 vCPUs, summing to 2.0 min.", "BoltzTraP2, band interpolation and Boltzmann transport (12 atoms, 8 bands, 574 irreducible k-points): 11 s on 4 vCPUs (AMD EPYC).", "Together these used 34 vCPU-minutes."]}}